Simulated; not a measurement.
{"material": "amorphous C₆₀H₄₀ at 2.467 g/cm³", "nominal_atomic_percent": {"C": 60.0, "H": 40.0}, "how_its_cells_were_made": "Learned potentials (NEPs) cooled 6 melts of about 140 atoms (starting temperature 4000 K) at 8.8 to 35 K/ps, at the stated density. Of several coolings of each, the amorphous one of lowest energy was annealed by the learned potential PET-MAD. The amorphous ones were 6 from NEP89. VASP, in r²SCAN+rVV10 without spin, then relaxed each glass's atoms at 0 K. Springs hindered gas molecules from forming while it was hot. The density is an input. So fast a quench leaves far more dangling bonds than a real film has, and the composition may really crystallise or unmix.", "cell": "Number 2 of 6. One cell's values scatter about the glass's.", "atoms_in_the_cell": {"C": 84, "H": 56}, "structure": {"method": "A learned potential's quench, last relaxed in r²SCAN+rVV10 by our DFT code.", "cubic_cell_side_angstrom": 8.951, "positions_angstrom": {"C": [[2.13, 4.43, 8.23], [0.8, 1.9, 6.06], [8.16, 4.52, 2.79], [5.28, 7.59, 6.47], [5.29, 2.09, 3.05], [0.9, 8.68, 0.43], [6.45, 5.27, 7.94], [2.6, 6.6, 7.1], [1.3, 1.97, 0.35], [6.08, 1.62, 1.89], [4.86, 3.3, 4.99], [6.94, 1.94, 4.85], [2.76, 5.23, 3.7], [0.68, 4.95, 5.86], [3.15, 3.93, 0.25], [1.26, 4.05, 1.68], [8.04, 1.13, 8.54], [1.23, 3.31, 3.96], [4.24, 7.22, 4.06], [5.27, 2.77, 7.27], [7.48, 0.15, 6.52], [5.36, 1.89, 0.59], [1.18, 6.86, 2.51], [6.0, 6.51, 5.75], [0.09, 8.62, 4.62], [1.96, 1.07, 5.76], [0.67, 4.38, 2.99], [0.58, 5.97, 4.75], [8.09, 8.2, 5.7], [6.3, 4.56, 1.34], [7.45, 5.41, 3.61], [5.47, 6.46, 4.35], [5.79, 2.51, 4.23], [0.04, 7.67, 0.54], [8.57, 0.66, 3.62], [7.48, 2.53, 8.5], [2.46, 3.97, 4.53], [6.76, 1.28, 6.0], [7.53, 6.79, 5.68], [2.91, 2.29, 2.1], [8.63, 3.88, 5.72], [8.18, 2.0, 4.12], [8.25, 3.47, 0.48], [4.24, 5.61, 1.56], [3.52, 0.6, 3.68], [7.43, 8.83, 3.07], [4.42, 8.7, 4.16], [2.72, 3.73, 1.69], [5.69, 5.73, 1.93], [2.15, 8.84, 1.26], [3.64, 3.11, 4.45], [1.3, 5.69, 3.46], [7.33, 8.87, 7.99], [3.45, 8.5, 0.56], [3.29, 6.25, 4.64], [0.23, 6.75, 1.55], [5.74, 4.33, 0.04], [2.26, 8.8, 3.66], [2.24, 1.4, 1.36], [4.31, 4.88, 0.22], [7.53, 4.11, 1.61], [0.49, 2.92, 1.13], [3.53, 4.71, 2.51], [6.23, 6.85, 1.03], [0.39, 0.93, 8.87], [1.96, 5.93, 8.23], [0.25, 2.75, 4.95], [2.78, 5.97, 5.9], [5.6, 5.31, 6.67], [6.11, 5.83, 3.36], [3.79, 2.05, 3.27], [1.94, 8.09, 2.55], [2.12, 4.63, 5.83], [1.57, 8.79, 4.97], [7.97, 7.55, 8.41], [7.04, 6.43, 8.81], [5.44, 1.45, 6.65], [5.98, 2.86, 8.59], [5.99, 8.02, 1.6], [2.66, 0.63, 6.98], [6.76, 0.29, 1.83], [2.69, 3.94, 6.97], [5.56, 3.85, 6.21], [8.12, 6.12, 4.55]], "H": [[3.68, 0.26, 8.74], [8.39, 3.57, 6.71], [4.36, 4.15, 2.94], [3.72, 4.21, 6.94], [7.98, 2.64, 3.27], [4.25, 7.54, 6.22], [6.31, 8.86, 8.34], [7.8, 7.83, 2.88], [5.34, 7.92, 2.44], [7.73, 2.83, 7.5], [4.67, 1.3, 5.9], [3.51, 0.04, 6.72], [5.4, 0.11, 4.41], [3.02, 1.44, 7.59], [0.13, 2.3, 1.95], [8.6, 7.26, 7.57], [4.03, 7.11, 3.01], [1.16, 4.0, 8.32], [0.0, 1.29, 6.43], [6.93, 2.28, 1.93], [4.24, 2.78, 7.53], [3.55, 7.52, 0.14], [1.98, 0.04, 7.58], [1.12, 4.92, 1.07], [2.67, 1.67, 5.2], [5.63, 8.52, 6.14], [4.21, 8.64, 1.31], [5.29, 0.94, 0.09], [7.55, 0.41, 1.1], [6.73, 8.69, 3.88], [0.89, 6.14, 8.28], [1.79, 2.39, 8.45], [7.89, 6.21, 6.53], [1.52, 2.45, 3.37], [0.14, 7.77, 3.96], [1.87, 7.96, 5.61], [5.35, 7.51, 7.55], [2.3, 6.35, 0.22], [7.77, 5.78, 0.31], [0.39, 0.77, 2.86], [0.46, 5.5, 6.76], [2.99, 7.55, 7.32], [8.57, 4.31, 8.8], [7.75, 4.27, 5.27], [1.0, 2.54, 6.9], [3.45, 2.97, 8.83], [6.58, 3.64, 5.98], [8.51, 5.93, 1.64], [5.25, 0.72, 7.4], [0.96, 6.84, 5.21], [4.61, 5.6, 6.93], [4.35, 2.14, 0.82], [7.35, 4.76, 7.62], [4.14, 5.63, 8.41], [2.65, 2.88, 6.88], [3.74, 6.56, 1.46]]}}, "density": {"method": "It's an input.", "g_per_cm3": 2.47}, "pressure": {"method": "The static pressure at that density, in r²SCAN+rVV10 by our DFT code.", "known_error": "It was within 1.5 GPa of VASP's in 19 films. It depends on the quench, and isn't a prediction of a deposited film's stress.", "caution": "Some of these results are doubtful; see the notes after them.", "gpa": 30.6, "notes_on_the_results": {"caution": ["At this density the quenched network is strongly compressed, so the values below aren't those of a film that is free of stress."]}}, "thermal_conductivity": {"method": "Calculated by the harmonic theory of Allen and Feldman, in r²SCAN+rVV10 without spin, by our plane-wave PAW DFT code. That relaxed the cell's atoms again at its volume, to 0.003 eV/Å, and found its force constants by perturbation theory, at 500 eV and the k-point (¼, ¼, ¼). They were interpolated to 4×4×4 wavevectors. The long-ranged forces of the Born charges are left out in this cell, where the filled and empty levels at that k-point, which may be a defect's, lie within 0.5 eV, and the levels there are smeared by 0.05 eV. A mode's diffusivity sums its couplings to the others by the heat flux, and we gave that sum's delta function a Gaussian's standard deviation of 2.8 meV, which is four spacings of the lower half of the modes. The modes have Bose–Einstein statistics, and the structure is frozen at every temperature. Anharmonicity, the long free paths of sound waves, any electrons' heat and a film's interfaces are left out.", "known_error": "It failed its check, and can read far too low. For 17 films of silicon nitride, silicon and carbon at room temperature, it gave a median 0.7 of the measured value, and 0.4 to 1.0 for eight in ten. It told them apart no better than one constant does. Hydrogenated silicon came out at a third of the measured value, and a bulk diamond-like carbon at under a tenth. Three carbon films read 0.8 to 1.5 at room temperature, and 0.4 to 0.9 at 100 K.", "cautions": ["Some of these results are doubtful; see the notes after them."], "at_300_k_w_per_m_k": 1.58, "along_x_y_and_z_at_300_k_w_per_m_k": [1.58, 1.61, 1.55], "by_temperature_w_per_m_k": {"100 K": 0.406, "150 K": 0.745, "200 K": 1.07, "250 K": 1.35, "300 K": 1.58, "400 K": 1.95, "500 K": 2.2, "600 K": 2.38}, "notes_on_the_results": {"cautions": ["In this cell, halving or doubling the Gaussian changes the value at 100 K by 32%."]}}, "run_times": ["r²SCAN+rVV10 relaxation, perturbation theory and Allen–Feldman sums in our DFT code (140 atoms): 417 s on 16 vCPUs (AMD EPYC)."]}